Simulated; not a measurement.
{"formula": "La3Ni4Ge2", "space_group": "C2/m", "property": "electric field gradients and quadrupole couplings", "method": {"name": "r²SCAN", "program": "our DFT code", "known_error": "In our tests on 74 crystals, 83 quadrupole couplings of various elements lay typically 10% from the measured ones, and within 25% four times in five, though small ones can be far off."}, "notes": ["The gradients are for atoms at rest. Vzz is the tensor's principal value of largest size. A coupling is the size of eQVzz/h, for the isotope's tabulated quadrupole moment Q (Stone, IAEA, INDC(NDS)-0833, 2021). A site's number counts its element's sites in the structure's order."], "caution": "Some of these results are doubtful; see the notes after them.", "structure": {"cell": {"a": 11.1, "b": 4.087, "c": 8.294, "beta": 100.84}, "sites": [["La", "2a", 0, 0, 0], ["La", "4i", 0.3364, 0, 0.3288], ["Ni", "4i", 0.0542, 0, 0.3897], ["Ni", "4i", 0.2766, 0, 0.941], ["Ge", "4i", 0.3873, 0, 0.7181]], "relaxed_in": "r²SCAN", "starting_structure": "a calculated one from the Alexandria database"}, "values": {"sites": {"La1": {"Vzz_1e21_V_per_m2": -12.1, "asymmetry": 0.23, "Vzz_axis": "at 36° to its shortest bond (to Ni)", "isotope": "139La", "quadrupole_coupling_size_MHz": 60.2, "highest_NQR_line_MHz": 12.8}, "La2": {"Vzz_1e21_V_per_m2": -11.9, "asymmetry": 0.35, "Vzz_axis": "at 53° to its shortest bond (to Ni)", "isotope": "139La", "quadrupole_coupling_size_MHz": 59.1, "highest_NQR_line_MHz": 12.5}, "Ni1": {"Vzz_1e21_V_per_m2": 4.16, "asymmetry": 0.48, "isotope": "61Ni", "quadrupole_coupling_size_MHz": 16.3, "highest_NQR_line_MHz": 8.47}, "Ni2": {"Vzz_1e21_V_per_m2": -3.38, "asymmetry": 0.87, "isotope": "61Ni", "quadrupole_coupling_size_MHz": 13.3, "highest_NQR_line_MHz": 7.41}, "Ge": {"Vzz_1e21_V_per_m2": -2.04, "asymmetry": 0.51, "isotope": "73Ge", "quadrupole_coupling_size_MHz": 9.65, "highest_NQR_line_MHz": 1.57}}}, "ground_state": {"method": "r²SCAN", "program": "our DFT code", "energy_above_hull_meV_per_atom": 64, "magnetic_order": "none"}, "notes_on_the_results": {"notes": ["The gradient at Ni1 and Ni2 is less sure than the known error says. In our repeats of gradients over 0.3 × 10²¹ V/m² that passed our other checks, our DFT code's and VASP's sizes differed by over a quarter at 17 of 48 sites of Ni and 12 of 44 of Ir, against 4% of all others.", "At Ni1, Ni2 and Ge, a coarser mesh of k-points may change the gradient by up to a quarter, or by 0.04 × 10²¹ V/m² where it is small.", "Where the asymmetry is near 1, Vzz's sign and axis say little."]}, "run_times": {"this_property": ["Our DFT code, r²SCAN single point with electric field gradients, 2 runs (9 atoms): 32 s (1,176 k-points) and 57 s (2,430 k-points) on 16 vCPUs (AMD EPYC)."]}}